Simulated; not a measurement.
{"series": "Permittivity and gap: perovskite SrTiO₃ with 3 M for Sr in 8 formula units, with its cations in a quasi-random order, stress-free", "what_changes": "M", "about": "These values are gathered from the members' own records, and the series may have further members that aren't given here. A pair of members is compared in the methods that have both. The methods disagree on it if two put it in opposite orders, each by more than any stated margin, and it's otherwise too close to tell if one is within that margin. Signs are counted likewise. A percentage is null where the mean size is within the margin. Agreement between methods doesn't show that they're right.", "quantities": [{"quantity": "1000 over the mean static permittivity", "methods_and_checks": ["DFT in VASP at 0 K, in small ordered cells, from structures that the learned potential PET-MAD proposed. Each functional has its own relaxations. A ferroelectric cell's permittivity is that of one frozen domain. So a dopant or strain that makes it more polar can lower it here, and yet raise it at room temperature, by bringing the Curie point nearer. No such permittivity has a check against measurements. Of the checks against measurements that bear on such cells, r²SCAN+rVV10 passed 2 and missed 3, as the members' records say. It missed the check of changes with doping and alloying. A doped cell is one arrangement in one shape of cell, either of which can decide the sign of a change. Undoped SrTiO₃ is slightly ferroelectric here in r²SCAN+rVV10 and PBEsol, but not in the LDA, so a change that undoes this can raise its permittivity. The real crystal isn't polar even when cold, because of its ions' quantum motion, which is left out here."], "members": [{"member": "Ba", "note": "As the cell repeats, its added Ba atoms form endless sheets of sites under 4 Å apart. By formal charges, its ions' shifts give a polarisation in µC/cm² of 16.3 in r²SCAN+rVV10, 17.6 in PBEsol and 11.1 in the LDA. Its own record lists a doubt.", "r²SCAN+rVV10": 7.0, "PBEsol": 7.1, "LDA": 3.2}, {"member": "Ca", "note": "As the cell repeats, its added Ca atoms form endless sheets of sites under 4 Å apart. Its own record lists a doubt."}]}, {"quantity": "the permittivity between fields of ±1 MV/cm along the most polarisable axis", "methods_and_checks": ["DFT in VASP at 0 K, in small ordered cells, from structures that the learned potential PET-MAD proposed. Each functional has its own relaxations. Of the checks against measurements that bear on such cells, r²SCAN+rVV10 passed none and missed 1, as the members' records say. A doped cell is one arrangement in one shape of cell, either of which can decide the sign of a change."], "members": [{"member": "Ba", "note": "As the cell repeats, its added Ba atoms form endless sheets of sites under 4 Å apart. The field switches it in every functional. Its own record lists a doubt.", "r²SCAN+rVV10": 261.0, "PBEsol": 266.0, "LDA": 240.0}, {"member": "Ca", "note": "As the cell repeats, its added Ca atoms form endless sheets of sites under 4 Å apart. Its own record lists a doubt."}]}, {"quantity": "the gap, in eV", "methods_and_checks": ["DFT in VASP at 0 K, in small ordered cells, from structures that the learned potential PET-MAD proposed. Each functional has its own relaxations, but for the hybrids and any G₀W₀, which are on the r²SCAN+rVV10 structures. Of the checks against measurements that bear on such cells, HSE06 passed 1 and missed none, as the members' records say. A doped cell is one arrangement in one shape of cell, either of which can decide the sign of a change."], "members": [{"member": "Ba", "note": "As the cell repeats, its added Ba atoms form endless sheets of sites under 4 Å apart. Its own record lists a doubt.", "r²SCAN+rVV10": 2.46, "PBEsol": 2.07, "LDA": 1.92, "HSE06": 3.57, "dielectric-dependent hybrid": 3.52}, {"member": "Ca", "note": "As the cell repeats, its added Ca atoms form endless sheets of sites under 4 Å apart. Its own record lists a doubt.", "r²SCAN+rVV10": 2.59, "PBEsol": 2.23, "LDA": 2.21, "HSE06": 3.73, "dielectric-dependent hybrid": 3.66}], "agreement": {"margin": 0.02, "all methods": {"on_each_member's_sign": {"agree": 2, "disagree": 0}, "on_each_pair's_order": {"agree": 1, "disagree": 0}}, "PBEsol against r²SCAN+rVV10": {"on_each_member's_sign": {"agree": 2, "disagree": 0}, "on_each_pair's_order": {"agree": 1, "disagree": 0}, "mean_difference": -0.375, "mean_absolute_difference_as_percent_of_the_mean_size": 14.9, "mean_absolute_difference_in_changes_between_members_as_percent_of_their_mean_size": 23.1}, "LDA against r²SCAN+rVV10": {"on_each_member's_sign": {"agree": 2, "disagree": 0}, "on_each_pair's_order": {"agree": 1, "disagree": 0}, "mean_difference": -0.46, "mean_absolute_difference_as_percent_of_the_mean_size": 18.2, "mean_absolute_difference_in_changes_between_members_as_percent_of_their_mean_size": 123.1}, "HSE06 against r²SCAN+rVV10": {"on_each_member's_sign": {"agree": 2, "disagree": 0}, "on_each_pair's_order": {"agree": 1, "disagree": 0}, "mean_difference": 1.12, "mean_absolute_difference_as_percent_of_the_mean_size": 44.6, "mean_absolute_difference_in_changes_between_members_as_percent_of_their_mean_size": 23.1}, "dielectric-dependent hybrid against r²SCAN+rVV10": {"on_each_member's_sign": {"agree": 2, "disagree": 0}, "on_each_pair's_order": {"agree": 1, "disagree": 0}, "mean_difference": 1.07, "mean_absolute_difference_as_percent_of_the_mean_size": 42.2, "mean_absolute_difference_in_changes_between_members_as_percent_of_their_mean_size": 7.7}}}]}